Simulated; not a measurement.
{"formula": "Sr2CaAg3Bi4", "space_group": "P-4m2", "property": "electric field gradients and quadrupole couplings", "method": {"name": "r²SCAN+rVV10", "program": "dft", "known_error": "In our tests on 74 crystals, 83 quadrupole couplings of various elements lay typically 10% from the measured ones, and within 25% four times in five, though small ones can be far off."}, "notes": ["The gradients are for atoms at rest. Vzz is the tensor's principal value of largest size. A coupling is the size of eQVzz/h, for the isotope's tabulated quadrupole moment Q (Stone, IAEA, INDC(NDS)-0833, 2021, and for Bi arXiv:2503.19488). A site's number counts its element's sites in the structure's order. The gradients are calculated with harder PAW data than usual, which can change the gradients at elements other than Bi by about a tenth.", "Spin–orbit coupling is left out, which can move the gradients at and beside Bi. In our tests it moved some heavy elements' by next to nothing, and Bi's in Bi₂Se₃ by over half."], "caution": "Some of these results are doubtful; see the notes after them.", "structure": {"cell": {"a": 4.856, "c": 12.565}, "sites": [["Sr", "2g", 0, 0.5, 0.2702], ["Ca", "1a", 0, 0, 0], ["Ag", "1b", 0.5, 0.5, 0], ["Ag", "2g", 0, 0.5, 0.6317], ["Bi", "1c", 0.5, 0.5, 0.5], ["Bi", "1d", 0, 0, 0.5], ["Bi", "2g", 0, 0.5, 0.8512]], "relaxed_in": "r²SCAN+rVV10", "starting_structure": "a calculated one from the Alexandria database"}, "values": {"sites": {"Sr": {"Vzz_1e21_V_per_m2": 1.28, "asymmetry": 0.67, "isotope": "87Sr", "quadrupole_coupling_size_MHz": 9.42, "highest_NQR_line_MHz": 1.51}, "Ca": {"Vzz_1e21_V_per_m2": -0.85, "asymmetry": 0.0, "isotope": "43Ca", "quadrupole_coupling_size_MHz": 0.842, "highest_NQR_line_MHz": 0.18}, "Ag1": {"Vzz_1e21_V_per_m2": -1.8, "asymmetry": 0.0}, "Ag2": {"Vzz_1e21_V_per_m2": -3.99, "asymmetry": 0.14}, "Bi1": {"Vzz_1e21_V_per_m2": -50.0, "asymmetry": 0.0, "Vzz_axis": "along c", "isotope": "209Bi", "quadrupole_coupling_size_MHz": 510, "highest_NQR_line_MHz": 85.0}, "Bi2": {"Vzz_1e21_V_per_m2": -52.5, "asymmetry": 0.0, "Vzz_axis": "along c", "isotope": "209Bi", "quadrupole_coupling_size_MHz": 536, "highest_NQR_line_MHz": 89.3}, "Bi3": {"Vzz_1e21_V_per_m2": -44.7, "asymmetry": 0.3, "Vzz_axis": "at right angles to c", "isotope": "209Bi", "quadrupole_coupling_size_MHz": 456, "highest_NQR_line_MHz": 75.4}}}, "ground_state": {"method": "r²SCAN+rVV10", "program": "dft", "energy_above_hull_meV_per_atom": 84, "magnetic_order": "none"}, "notes_on_the_results": {"notes": ["By Löwdin's projections, Bi1's p orbital along the axis of Vzz holds 1.39 electrons, and the two across it 1.09 each on average; Bi2's p orbital along the axis of Vzz holds 1.40 electrons, and the two across it 1.09 each on average; Bi3's p orbital along the axis of Vzz holds 1.45 electrons, and the two across it 1.32 each on average. These counts move charge from anions to cations, so they compare only between sites with like neighbours, and to about 0.03 electron. In our tests such counts followed large changes of a gradient, but not always those of about 10%.", "At Sr, Ca, Ag1 and Ag2, a coarser mesh of k-points may change the gradient by up to a quarter, or by 0.04 × 10²¹ V/m² where it is small."]}, "run_times": {"this_property": ["r²SCAN+rVV10 single point with electric field gradients, 2 runs (10 atoms, 800 eV cutoff): 75 s (845 k-points) and 1.9 min (1,352 k-points) on 16 vCPUs (AMD EPYC).", "r²SCAN+rVV10 single point (10 atoms, 294 k-points): 53 s on 4 vCPUs (AMD EPYC).", "Together these used 54 vCPU-minutes."]}}